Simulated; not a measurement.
{"formula": "TiV14Cr", "space_group": "Cmmm", "property": "electric field gradients and quadrupole couplings", "method": {"name": "r²SCAN", "program": "dft", "known_error": "In our tests on 74 crystals, none a known magnet or with a U, 83 quadrupole couplings lay typically 10% from the measured ones, but small ones can be far off, and in four salts with nearly degenerate d orbitals Fe's Mössbauer splittings were mostly 1.6 to 3 times too large."}, "notes": ["The gradients are for atoms at rest. Vzz is the tensor's principal value of largest size. A coupling is the size of eQVzz/h, for the isotope's tabulated quadrupole moment Q (Stone, IAEA, INDC(NDS)-0833, 2021). A site's number counts its element's sites in the structure's order.", "The gradients are those of the magnetic state, whose order, uneven filling of the orbitals or slight distortion can give a site a gradient or an asymmetry that the structure's symmetry forbids. Where it makes a site's atoms differ, the largest is given. An NQR line leaves out the hyperfine field of that order, which would split it.", "The remaining notes are on the crystal's structure and ground state.", "r²SCAN puts the magnetic metals Cr, Fe and Co too low in energy beside many of their compounds, so one that has been made can seem unstable, most of all where that element is among its competing phases.", "r²SCAN can give a metal moments that are too large, or that the real one lacks, and can choose the wrong order."], "caution": "Some of these results are doubtful; see the notes after them.", "values": {"sites": {"Ti": {"Vzz_1e21_V_per_m2": -1.48, "asymmetry": 0.01, "isotope": "49Ti", "quadrupole_coupling_size_MHz": 8.83, "highest_NQR_line_MHz": 1.89}, "V1": {"Vzz_1e21_V_per_m2": -0.15, "asymmetry": 0.09, "Vzz_axis": "along a", "isotope": "51V", "quadrupole_coupling_size_MHz": 0.189, "highest_NQR_line_MHz": 0.04}, "V2": {"Vzz_1e21_V_per_m2": 0.71, "asymmetry": 0.73, "Vzz_axis": "along c", "isotope": "51V", "quadrupole_coupling_size_MHz": 0.895, "highest_NQR_line_MHz": 0.181}, "V3": {"Vzz_1e21_V_per_m2": 2.55, "asymmetry": 0.17, "Vzz_axis": "towards a neighbouring Ti", "isotope": "51V", "quadrupole_coupling_size_MHz": 3.21, "highest_NQR_line_MHz": 0.686}, "V4": {"Vzz_1e21_V_per_m2": -0.43, "asymmetry": 0.42, "Vzz_axis": "at 78° to its shortest bond (to V)", "isotope": "51V", "quadrupole_coupling_size_MHz": 0.538, "highest_NQR_line_MHz": 0.113}, "V5": {"Vzz_1e21_V_per_m2": 0.54, "asymmetry": 0.34, "Vzz_axis": "at 52° to its shortest bond (to V)", "isotope": "51V", "quadrupole_coupling_size_MHz": 0.682, "highest_NQR_line_MHz": 0.144}, "V6": {"Vzz_1e21_V_per_m2": 0.87, "asymmetry": 0.25, "Vzz_axis": "along its bonds to Ti and V", "isotope": "51V", "quadrupole_coupling_size_MHz": 1.09, "highest_NQR_line_MHz": 0.232}, "Cr": {"Vzz_1e21_V_per_m2": -0.25, "asymmetry": 0.14, "isotope": "53Cr", "quadrupole_coupling_size_MHz": 0.903, "highest_NQR_line_MHz": 0.453}}}, "structure": {"cell": {"a": 6.015, "b": 8.464, "c": 8.496}, "sites": [["Ti", "2a", 0, 0, 0], ["V", "2c", 0.5, 0, 0.5], ["V", "2d", 0, 0, 0.5], ["V", "4e", 0.25, 0.25, 0], ["V", "4f", 0.25, 0.25, 0.5], ["V", "8n", 0, 0.2475, 0.2535], ["V", "8o", 0.2581, 0, 0.2576], ["Cr", "2b", 0.5, 0, 0]], "relaxed_in": "r²SCAN", "starting_structure": "a calculated one from the Alexandria database"}, "ground_state": {"method": "r²SCAN", "program": "dft", "energy_above_hull_meV_per_atom": 29, "magnetic_order": "ferrimagnetic"}, "notes_on_the_results": {"notes": ["At V1, a coarser mesh of k-points changes the gradient by 9%.", "By Löwdin's projections, V2's d orbitals hold 4.01 electrons, and dxy + dx²−y² − (dxz + dyz)/2 − dz² is +0.01, with z along the axis of Vzz; V3's d orbitals hold 4.00 electrons, and dxy + dx²−y² − (dxz + dyz)/2 − dz² is −0.01, with z along the axis of Vzz; V6's d orbitals hold 4.03 electrons, and dxy + dx²−y² − (dxz + dyz)/2 − dz² is 0.00, with z along the axis of Vzz. These counts move charge from anions to cations, so they compare only between sites with like neighbours, and to about 0.03 electron. A positive imbalance makes Vzz more positive, but uneven p orbitals, which aren't counted, often outweigh it.", "At Ti and Cr, a coarser mesh of k-points may change the gradient by up to a quarter, or by 0.04 × 10²¹ V/m² where it is small."]}, "run_times": {"this_property": ["r²SCAN single point with electric field gradients, 2 runs (16 atoms, spin-polarised): 93 s (384 k-points) and 2.8 min (864 k-points) on 16 vCPUs (AMD EPYC).", "r²SCAN single point (16 atoms, 968 k-points, spin-polarised): 3.6 min on 16 vCPUs (AMD EPYC).", "Together these used 2.1 vCPU-hours."]}}